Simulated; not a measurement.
{"formula": "La4Se3S", "space_group": "Cmmm", "property": "surface energy and work function", "of": {"face": "(2 0 1)", "termination": "La, with La2Se3S at 0.08 Å beneath it as cut"}, "method": {"name": "r²SCAN+rVV10 on a slab", "program": "dft", "known_error": "In our r²SCAN tests, work functions were 0.2 eV too low on average and up to 0.7 (37 faces of 16 crystals), and five elements' mean surface energies within 21% of measurement; compounds' are untested."}, "notes": ["The surface stress is rough: in our test on one face of a metal, it went from 0.8 to 1.9 N/m with the mesh and the thickness.", "The cut breaks 8.3 La–Se (3.02 to 3.10 Å), 2.8 La–S (2.93 Å) and 1.4 La–La (4.04 Å) bonds per nm², for the two new faces together.", "The slab is bare and stoichiometric. A learned potential (PET-OMat) chose its cut and starting positions, from which r²SCAN+rVV10 relaxed it. A reconstruction may have been missed, and no other thickness was tried."], "structure": {"cell": {"a": 8.543, "b": 12.057, "c": 4.257}, "sites": [["La", "4g", 0.2364, 0, 0], ["La", "4j", 0, 0.2428, 0.5], ["Se", "2c", 0.5, 0, 0.5], ["Se", "4e", 0.25, 0.25, 0], ["S", "2d", 0, 0, 0.5]], "relaxed_in": "r²SCAN+rVV10", "starting_structure": "a calculated one from the Alexandria database", "slab": {"atoms": 32, "thickness_A": 12.1, "surface_cell": {"a": 8.53, "b": 8.53, "gamma": 90.0}}}, "values": {"surface_energy_J_per_m2": 0.75, "work_function_eV": 2.3, "tensile_surface_stress_averaged_over_directions_N_per_m": 1.3, "outer_atoms_move_out_from_slab_middle_A": {"La": -0.24}}, "ground_state": {"method": "r²SCAN+rVV10", "program": "dft", "energy_above_hull_meV_per_atom": 3, "magnetic_order": "none"}, "run_times": {"this_property": ["The learned potential PET-OMat, first guess at the structure, which DFT may not use (8 atoms): 10 s on 4 vCPUs (AMD EPYC).", "The learned potential PET-OMat, screening and relaxations of candidate slabs, 3 runs (at most 112 atoms): from 31 s (1 face) to 2.0 min (13 faces) on 16 vCPUs (AMD EPYC), summing to 3.0 min.", "r²SCAN+rVV10 relaxation in a fixed cell, 5 runs (cell with vacuum): from 28 s (32 atoms, 25 k-points, 5 steps) to 3.0 min (32 atoms, 27 k-points, 6 steps) on 16 vCPUs, summing to 6.2 min.", "r²SCAN+rVV10 single point, 10 runs: from 23 s (8 atoms, 1,001 k-points) to 1.8 min (32 atoms, 56 k-points, cell with vacuum) on 16 vCPUs, summing to 8.3 min.", "Together these used 4.7 vCPU-hours.", "These runs were for 5 cuts of its faces together."]}}